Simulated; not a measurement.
{"formula": "Sr2CaAmO6", "space_group": "P2_1/c", "property": "Bader charges", "method": {"name": "r²SCAN, with Bader's analysis of the density", "program": "our DFT code", "known_error": "In our tests on over 100 crystals, our DFT code's and VASP's mean charges of an element differed by 0.01 e in the median, and by about 0.3 e at most, in perchlorates, where our DFT code's match a calculation with all the electrons."}, "notes": ["A Bader charge is not an oxidation state: in a salt it's usually smaller, and in an alloy it also counts how the atoms share the space.", "Our own script averages the atoms' charges, and gives any maximum of the density on a bond between two like atoms of a non-metal or metalloid to those atoms.", "The values leave out spin–orbit coupling.", "The remaining notes are on the crystal's structure and ground state.", "Nearly all the compounds of Am from which the hull is built are copies of like elements' compounds, so a missing competing phase is likelier than usual.", "A partly filled 5f shell has several states in r²SCAN, and a calculation can end in one that is up to 0.1 eV per atom above the lowest, with another gap and another ranking of the magnetic orders. In our tests against measurement, r²SCAN bound trivalent americium too weakly, by about 0.8 eV for each Am atom, and tetravalent by 0.4. So it can make americium divalent where it really isn't.", "r²SCAN puts the filled 5f levels of americium too high and the empty ones too low, so the real gap may be much wider than r²SCAN's, as it was by 1.5 to 2 eV in our tests of three dioxides.", "r²SCAN can choose the wrong magnetic order, or give one to a crystal that really has none."], "caution": "The crystal's structure or ground state is in some doubt; see the notes after the results.", "values": {"mean_charges_e": {"Sr": 1.62, "Ca": 1.58, "Am": 2.49, "O": -1.22}, "mean_basin_volumes_Å3": {"Sr": 17.0, "Ca": 11.4, "Am": 13.4, "O": 15.1}}, "structure": {"cell": {"a": 5.897, "b": 6.051, "c": 10.253, "beta": 125.07}, "sites": [["Sr", "4e", 0.2367, 0.0489, 0.7485], ["Ca", "2a", 0, 0, 0], ["Am", "2d", 0.5, 0, 0.5], ["O", "4e", 0.1734, 0.1894, 0.4526], ["O", "4e", 0.2529, 0.7208, 0.4415], ["O", "4e", 0.3645, 0.0397, 0.2648]], "relaxed_in": "r²SCAN", "starting_structure": "a guess, made by putting other elements into another crystal's structure, with its cell estimated from like compounds, by learned potentials and a fit to DFT's volumes"}, "ground_state": {"method": "r²SCAN", "program": "our DFT code", "energy_above_hull_meV_per_atom": 0, "magnetic_order": "ferromagnetic", "kind_of_order_is_decided_in_this_method": false}, "notes_on_the_results": {"notes": ["The remaining notes are on the crystal's structure and ground state.", "The ground state's moments on americium are the spins alone, without the orbital moments that spin–orbit coupling brings. The real moments on americium, and their order, may be quite different, or they may vanish.", "The magnetic order is undecided, since the lowest states are too close to rank with confidence.", "The gap depends on the order: in r²SCAN and on the same k-points, another state, with opposed spins and no net moment, has a gap that is 0.11 eV wider."]}, "run_times": {"this_property": ["Our DFT code, r²SCAN single point with Bader charges (20 atoms, 144 k-points, spin-polarised): 36 s on 16 vCPUs (AMD EPYC)."]}}